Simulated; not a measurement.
{"material": "amorphous Zn₀.₈Ti₀.₂O₁.₂ on GaN", "family": "amorphous insulators on GaN and silicon carbide", "design": {"channel": "GaN", "host": "Zn", "guest": "Ti", "share": 0.2, "nitrogen": 0}, "what": "one periodic stack of amorphous Zn₀.₈Ti₀.₂O₁.₂ and GaN(0001), with two interfaces", "formula": "Ga120Ti12Zn48H18N120O81", "method": "Quenched from the melt with the learned potential PET-MAD, and partly relaxed in r²SCAN with the channel's inner planes held. The barriers use this stack's line-up, HSE06 edges for the channel, and dielectric-dependent PBE0 edges for the vibrating glass. The channel is two mirrored halves, whose backs are capped with hydrogen and face each other across a gap.", "check_against_measurements": {"summary": "Barriers for holes were compared with 18 photoemission values from three groups, mostly of simple oxides on GaN. A change of insulator within one group's values was 0.63 eV off, against 1.03 eV for predicting no change, but among the metal oxides alone it was hardly better than predicting no change. Barriers for electrons failed the same check (1.6 eV off, no better than no change), and oxynitrides, the interface's own dipole and the other properties are unchecked.", "properties": {"barrier for holes": {"bar": "missed, with an error in a change of 0.63 eV, where 0.5 was allowed and predicting no change gives 1.03", "least_change_taken_as_resolved": "0.65 eV"}}, "failed": {"barrier for electrons": "an error in a change of 1.63 eV, against a bar of 0.50 and 1.60 for predicting no change"}}, "known_limit": "Against 12 measured cases on GaN and SiC, ten of this method's conduction edges were within about 0.8 eV, as often high as low. MgO's was about 3 eV too low, and that of an oxide of Al and Ti 1.5 eV too high. So a change in the barrier for electrons between insulators was no better than predicting none.", "caveats": ["By our own rule, a cell is partly crystallised if its cations' strongest Bragg peak is over half a perfect crystal's. Glassy ones have 0.15 to 0.4 of it, and some lie between.", "The hybrid's gaps of these glasses can miss those of real films by about 2 eV either way. Silica's is 9.9 eV against a measured 8.9 (Afanas'ev and Stesmans, 2000), and MgO's barriers on GaN are 2.3 eV for holes and 0.1 for electrons, against a measured 1.2 and 2.8 (Supardan and colleagues, 2019)."], "against_photoemission": "This very pair wasn't compared. In the check's ZnO on GaN, the barrier for holes is 0.71 eV below one group's measured value. This design may miss by another amount.", "quench_ps": 14.4, "partly_crystallised": false, "strongest_bragg_peak_of_the_cations": 0.323, "barriers_ev": {"electrons": 0.18, "holes": 0.629}, "r2scan_gap_at_one_k_point_ev": 2.206, "largest_force_left_ev_angstrom": 0.141, "structure_from_learned_potential": {"lattice_angstrom": [[9.567, 5.524, 0.0], [-9.567, 5.524, 0.0], [0.0, 0.0, 48.691]], "sites_fractional": [["Ga", 0.0006, 0.5008, 0.5762], ["Ga", 0.1654, 0.8322, 0.5748], ["Ga", 0.001, 0.9998, 0.575], ["Ga", 0.1647, 0.3335, 0.5756], ["Ga", 0.3365, 0.6701, 0.5746], ["Ga", 0.3336, 0.1674, 0.5761], ["Ga", 0.498, 0.5012, 0.5765], ["Ga", 0.6652, 0.8314, 0.5759], ["Ga", 0.5003, 0.0045, 0.5767], ["Ga", 0.6668, 0.3344, 0.5775], ["Ga", 0.8309, 0.6665, 0.5767], ["Ga", 0.8323, 0.1655, 0.5761], ["N", 0.1666, 0.6653, 0.5626], ["N", 0.3331, 0.0009, 0.5628], ["N", 0.1676, 0.1682, 0.5627], ["N", 0.3325, 0.5002, 0.5627], ["N", 0.5021, 0.8388, 0.5629], ["N", 0.501, 0.3351, 0.5637], ["N", 0.6648, 0.6651, 0.5629], ["N", 0.8325, 0.9991, 0.5631], ["N", 0.6671, 0.1691, 0.5633], ["N", 0.8333, 0.5005, 0.5638], ["N", 0.9973, 0.831, 0.5626], ["N", 0.9977, 0.333, 0.563], ["Ga", 0.1664, 0.6661, 0.5227], ["Ga", 0.3337, 0.0004, 0.5229], ["Ga", 0.1671, 0.167, 0.5228], ["Ga", 0.3335, 0.4998, 0.5228], ["Ga", 0.5007, 0.8346, 0.5229], ["Ga", 0.5005, 0.3337, 0.5234], ["Ga", 0.6665, 0.6663, 0.523], ["Ga", 0.8331, 1.0, 0.523], ["Ga", 0.6667, 0.1672, 0.5232], ["Ga", 0.8332, 0.5, 0.5234], ["Ga", 0.9993, 0.8326, 0.5228], ["Ga", 0.9996, 0.3333, 0.5229], ["N", 0.0, 0.5, 0.5098], ["N", 0.1667, 0.8333, 0.5098], ["N", 0.0, 0.0, 0.5098], ["N", 0.1667, 0.3333, 0.5098], ["N", 0.3333, 0.6667, 0.5098], ["N", 0.3333, 0.1667, 0.5098], ["N", 0.5, 0.5, 0.5098], ["N", 0.6667, 0.8333, 0.5098], ["N", 0.5, 0.0, 0.5098], ["N", 0.6667, 0.3333, 0.5098], ["N", 0.8333, 0.6667, 0.5098], ["N", 0.8333, 0.1667, 0.5098], ["Ga", 0.0, 0.5, 0.4696], ["Ga", 0.1667, 0.8333, 0.4696], ["Ga", 0.0, 0.0, 0.4696], ["Ga", 0.1667, 0.3333, 0.4696], ["Ga", 0.3333, 0.6667, 0.4696], ["Ga", 0.3333, 0.1667, 0.4696], ["Ga", 0.5, 0.5, 0.4696], ["Ga", 0.6667, 0.8333, 0.4696], ["Ga", 0.5, 0.0, 0.4696], ["Ga", 0.6667, 0.3333, 0.4696], ["Ga", 0.8333, 0.6667, 0.4696], ["Ga", 0.8333, 0.1667, 0.4696], ["N", 0.1667, 0.6667, 0.4564], ["N", 0.3333, 1.0, 0.4564], ["N", 0.1667, 0.1667, 0.4564], ["N", 0.3333, 0.5, 0.4564], ["N", 0.5, 0.8333, 0.4564], ["N", 0.5, 0.3333, 0.4564], ["N", 0.6667, 0.6667, 0.4564], ["N", 0.8333, 1.0, 0.4564], ["N", 0.6667, 0.1667, 0.4564], ["N", 0.8333, 0.5, 0.4564], ["N", 0.0, 0.8333, 0.4564], ["N", 1.0, 0.3333, 0.4564], ["Ga", 0.1667, 0.6667, 0.4162], ["Ga", 0.3333, 1.0, 0.4162], ["Ga", 0.1667, 0.1667, 0.4162], ["Ga", 0.3333, 0.5, 0.4162], ["Ga", 0.5, 0.8333, 0.4162], ["Ga", 0.5, 0.3333, 0.4162], ["Ga", 0.6667, 0.6667, 0.4162], ["Ga", 0.8333, 1.0, 0.4162], ["Ga", 0.6667, 0.1667, 0.4162], ["Ga", 0.8333, 0.5, 0.4162], ["Ga", 0.0, 0.8333, 0.4162], ["Ga", 1.0, 0.3333, 0.4162], ["N", 0.0, 0.5, 0.4031], ["N", 0.1667, 0.8333, 0.4031], ["N", 0.0, 0.0, 0.4031], ["N", 0.1667, 0.3333, 0.4031], ["N", 0.3333, 0.6667, 0.4031], ["N", 0.3333, 0.1667, 0.4031], ["N", 0.5, 0.5, 0.4031], ["N", 0.6667, 0.8333, 0.4031], ["N", 0.5, 0.0, 0.4031], ["N", 0.6667, 0.3333, 0.4031], ["N", 0.8333, 0.6667, 0.4031], ["N", 0.8333, 0.1667, 0.4031], ["Ga", 0.0, 0.5, 0.3629], ["Ga", 0.1667, 0.8333, 0.3629], ["Ga", 0.0, 0.0, 0.3629], ["Ga", 0.1667, 0.3333, 0.3629], ["Ga", 0.3333, 0.6667, 0.3629], ["Ga", 0.3333, 0.1667, 0.3629], ["Ga", 0.5, 0.5, 0.3629], ["Ga", 0.6667, 0.8333, 0.3629], ["Ga", 0.5, 0.0, 0.3629], ["Ga", 0.6667, 0.3333, 0.3629], ["Ga", 0.8333, 0.6667, 0.3629], ["Ga", 0.8333, 0.1667, 0.3629], ["N", 0.1667, 0.6667, 0.3497], ["N", 0.3333, 1.0, 0.3497], ["N", 0.1667, 0.1667, 0.3497], ["N", 0.3333, 0.5, 0.3497], ["N", 0.5, 0.8333, 0.3497], ["N", 0.5, 0.3333, 0.3497], ["N", 0.6667, 0.6667, 0.3497], ["N", 0.8333, 1.0, 0.3497], ["N", 0.6667, 0.1667, 0.3497], ["N", 0.8333, 0.5, 0.3497], ["N", 0.0, 0.8333, 0.3497], ["N", 1.0, 0.3333, 0.3497], ["H", 0.3333, 1.0, 0.3288], ["H", 0.1667, 0.1667, 0.3288], ["H", 0.3333, 0.5, 0.3288], ["H", 0.5, 0.8333, 0.3288], ["H", 0.6667, 0.6667, 0.3288], ["H", 0.6667, 0.1667, 0.3288], ["H", 0.8333, 0.5, 0.3288], ["H", 0.0, 0.8333, 0.3288], ["H", 1.0, 0.3333, 0.3288], ["Ga", 0.0014, 0.4991, 0.0021], ["Ga", 0.168, 0.8358, 0.0021], ["Ga", 0.0001, 1.0, 0.0001], ["Ga", 0.1643, 0.3289, 0.9984], ["Ga", 0.3348, 0.6684, 0.0002], ["Ga", 0.3292, 0.1645, 0.0021], ["Ga", 0.4993, 0.4995, 0.9992], ["Ga", 0.666, 0.8383, 0.9982], ["Ga", 0.4987, 0.0024, 0.0016], ["Ga", 0.6688, 0.3356, 0.9998], ["Ga", 0.8342, 0.6666, 0.9986], ["Ga", 0.8312, 0.1694, 0.9992], ["N", 0.1686, 0.6676, 0.0136], ["N", 0.3334, 0.0011, 0.0149], ["N", 0.1639, 0.1651, 0.014], ["N", 0.3317, 0.4986, 0.0121], ["N", 0.5007, 0.8349, 0.0133], ["N", 0.5002, 0.3341, 0.0127], ["N", 0.667, 0.6697, 0.0111], ["N", 0.8325, 0.0012, 0.0123], ["N", 0.6656, 0.1693, 0.0135], ["N", 0.8336, 0.5016, 0.0134], ["N", 0.9976, 0.8321, 0.0132], ["N", 0.0006, 0.3319, 0.0131], ["Ga", 0.1674, 0.6669, 0.0537], ["Ga", 0.3336, 0.0003, 0.0543], ["Ga", 0.1659, 0.1665, 0.0536], ["Ga", 0.3328, 0.4993, 0.0527], ["Ga", 0.5006, 0.8334, 0.0533], ["Ga", 0.5005, 0.3338, 0.0531], ["Ga", 0.667, 0.6675, 0.0523], ["Ga", 0.8331, 0.0001, 0.0527], ["Ga", 0.6671, 0.1675, 0.0534], ["Ga", 0.8331, 0.5005, 0.0533], ["Ga", 0.9992, 0.8331, 0.0533], ["Ga", 0.0003, 0.3324, 0.0531], ["N", 0.0, 0.5, 0.0665], ["N", 0.1667, 0.8333, 0.0665], ["N", 0.0, 0.0, 0.0665], ["N", 0.1667, 0.3333, 0.0665], ["N", 0.3333, 0.6667, 0.0665], ["N", 0.3333, 0.1667, 0.0665], ["N", 0.5, 0.5, 0.0665], ["N", 0.6667, 0.8333, 0.0665], ["N", 0.5, 0.0, 0.0665], ["N", 0.6667, 0.3333, 0.0665], ["N", 0.8333, 0.6667, 0.0665], ["N", 0.8333, 0.1667, 0.0665], ["Ga", 0.0, 0.5, 0.1067], ["Ga", 0.1667, 0.8333, 0.1067], ["Ga", 0.0, 0.0, 0.1067], ["Ga", 0.1667, 0.3333, 0.1067], ["Ga", 0.3333, 0.6667, 0.1067], ["Ga", 0.3333, 0.1667, 0.1067], ["Ga", 0.5, 0.5, 0.1067], ["Ga", 0.6667, 0.8333, 0.1067], ["Ga", 0.5, 0.0, 0.1067], ["Ga", 0.6667, 0.3333, 0.1067], ["Ga", 0.8333, 0.6667, 0.1067], ["Ga", 0.8333, 0.1667, 0.1067], ["N", 0.1667, 0.6667, 0.1198], ["N", 0.3333, 1.0, 0.1198], ["N", 0.1667, 0.1667, 0.1198], ["N", 0.3333, 0.5, 0.1198], ["N", 0.5, 0.8333, 0.1198], ["N", 0.5, 0.3333, 0.1198], ["N", 0.6667, 0.6667, 0.1198], ["N", 0.8333, 1.0, 0.1198], ["N", 0.6667, 0.1667, 0.1198], ["N", 0.8333, 0.5, 0.1198], ["N", 0.0, 0.8333, 0.1198], ["N", 1.0, 0.3333, 0.1198], ["Ga", 0.1667, 0.6667, 0.16], ["Ga", 0.3333, 1.0, 0.16], ["Ga", 0.1667, 0.1667, 0.16], ["Ga", 0.3333, 0.5, 0.16], ["Ga", 0.5, 0.8333, 0.16], ["Ga", 0.5, 0.3333, 0.16], ["Ga", 0.6667, 0.6667, 0.16], ["Ga", 0.8333, 1.0, 0.16], ["Ga", 0.6667, 0.1667, 0.16], ["Ga", 0.8333, 0.5, 0.16], ["Ga", 0.0, 0.8333, 0.16], ["Ga", 1.0, 0.3333, 0.16], ["N", 0.0, 0.5, 0.1732], ["N", 0.1667, 0.8333, 0.1732], ["N", 0.0, 0.0, 0.1732], ["N", 0.1667, 0.3333, 0.1732], ["N", 0.3333, 0.6667, 0.1732], ["N", 0.3333, 0.1667, 0.1732], ["N", 0.5, 0.5, 0.1732], ["N", 0.6667, 0.8333, 0.1732], ["N", 0.5, 0.0, 0.1732], ["N", 0.6667, 0.3333, 0.1732], ["N", 0.8333, 0.6667, 0.1732], ["N", 0.8333, 0.1667, 0.1732], ["Ga", 0.0, 0.5, 0.2134], ["Ga", 0.1667, 0.8333, 0.2134], ["Ga", 0.0, 0.0, 0.2134], ["Ga", 0.1667, 0.3333, 0.2134], ["Ga", 0.3333, 0.6667, 0.2134], ["Ga", 0.3333, 0.1667, 0.2134], ["Ga", 0.5, 0.5, 0.2134], ["Ga", 0.6667, 0.8333, 0.2134], ["Ga", 0.5, 0.0, 0.2134], ["Ga", 0.6667, 0.3333, 0.2134], ["Ga", 0.8333, 0.6667, 0.2134], ["Ga", 0.8333, 0.1667, 0.2134], ["N", 0.1667, 0.6667, 0.2265], ["N", 0.3333, 1.0, 0.2265], ["N", 0.1667, 0.1667, 0.2265], ["N", 0.3333, 0.5, 0.2265], ["N", 0.5, 0.8333, 0.2265], ["N", 0.5, 0.3333, 0.2265], ["N", 0.6667, 0.6667, 0.2265], ["N", 0.8333, 1.0, 0.2265], ["N", 0.6667, 0.1667, 0.2265], ["N", 0.8333, 0.5, 0.2265], ["N", 0.0, 0.8333, 0.2265], ["N", 1.0, 0.3333, 0.2265], ["H", 0.3333, 1.0, 0.2475], ["H", 0.1667, 0.1667, 0.2475], ["H", 0.3333, 0.5, 0.2475], ["H", 0.5, 0.8333, 0.2475], ["H", 0.6667, 0.6667, 0.2475], ["H", 0.6667, 0.1667, 0.2475], ["H", 0.8333, 0.5, 0.2475], ["H", 0.0, 0.8333, 0.2475], ["H", 1.0, 0.3333, 0.2475], ["Zn", 0.7661, 0.3435, 0.6856], ["O", 0.7346, 0.9244, 0.7593], ["Zn", 0.23, 0.244, 0.7658], ["O", 0.3331, 0.0132, 0.6571], ["O", 0.2115, 0.8118, 0.7593], ["Zn", 0.7047, 0.2113, 0.9369], ["O", 0.4388, 0.0733, 0.8087], ["O", 0.3469, 0.6836, 0.9618], ["Zn", 0.9633, 0.9662, 0.6899], ["O", 0.9079, 0.9721, 0.8163], ["Zn", 0.2608, 0.2037, 0.694], ["Zn", 0.9184, 0.005, 0.7773], ["O", 0.9058, 0.5906, 0.7677], ["Zn", 0.9367, 0.657, 0.8566], ["Zn", 0.0019, 0.2728, 0.7362], ["Zn", 0.822, 0.1148, 0.6846], ["Zn", 0.4474, 0.6035, 0.943], ["O", 0.5876, 0.6329, 0.8031], ["O", 0.8145, 0.7906, 0.709], ["O", 0.9928, 0.1248, 0.9173], ["O", 0.3262, 0.5563, 0.659], ["O", 0.1748, 0.9952, 0.9205], ["Zn", 0.0097, 0.4863, 0.8952], ["Zn", 0.3038, 0.738, 0.8902], ["O", 0.9938, 0.1508, 0.7051], ["Ti", 0.5307, 0.4693, 0.7827], ["O", 0.4913, 0.3806, 0.8162], ["Zn", 0.5616, 0.4221, 0.724], ["O", 0.6452, 0.9731, 0.8594], ["O", 0.0222, 0.6493, 0.9203], ["Zn", 0.7539, 0.9289, 0.8371], ["O", 0.3764, 0.3598, 0.7158], ["Zn", 0.5946, 0.7399, 0.7711], ["O", 0.4839, 0.0047, 0.9635], ["O", 0.3237, 0.835, 0.7019], ["Zn", 0.4938, 0.3226, 0.9481], ["Zn", 0.1879, 0.9479, 0.8824], ["O", 0.0211, 0.8547, 0.6599], ["O", 0.4517, 0.4506, 0.8694], ["O", 0.668, 0.3357, 0.6161], ["Ti", 0.335, 0.0179, 0.9401], ["O", 0.8175, 0.3828, 0.9142], ["O", 0.8546, 0.6626, 0.96], ["O", 0.9947, 0.8736, 0.7647], ["O", 0.3352, 0.167, 0.6143], ["O", 0.1809, 0.8499, 0.9645], ["O", 0.1709, 0.0088, 0.7041], ["O", 0.587, 0.3298, 0.7663], ["Zn", 0.1795, 0.5136, 0.6293], ["O", 0.1631, 0.8266, 0.6123], ["Zn", 0.9955, 0.6661, 0.6343], ["Zn", 0.3252, 0.3294, 0.6328], ["Zn", 0.238, 0.6303, 0.6887], ["O", 0.18, 0.2328, 0.661], ["O", 0.6583, 0.8181, 0.6137], ["Ti", 0.0554, 0.7532, 0.7796], ["O", 0.6545, 0.8618, 0.9596], ["O", 0.3652, 0.4359, 0.769], ["Ti", 0.5837, 0.5564, 0.8422], ["O", 0.615, 0.1614, 0.6667], ["Zn", 0.4328, 0.2742, 0.8897], ["Zn", 0.6641, 0.8243, 0.7194], ["Zn", 0.4254, 0.2081, 0.8346], ["O", 0.4679, 0.7142, 0.7385], ["O", 0.4912, 0.504, 0.615], ["Zn", 0.3462, 0.5096, 0.7313], ["Zn", 0.8392, 0.8392, 0.6334], ["Ti", 0.144, 0.1689, 0.9358], ["O", 0.3227, 0.1537, 0.9641], ["Zn", 0.1694, 0.9569, 0.7413], ["O", 0.8511, 0.9983, 0.6567], ["O", 0.4997, 0.4897, 0.9608], ["O", 0.2051, 0.5421, 0.895], ["Zn", 0.7943, 0.4119, 0.7506], ["Zn", 0.6979, 0.0718, 0.7446], ["Zn", 0.3016, 0.4453, 0.8908], ["Zn", 0.8493, 0.032, 0.9452], ["O", 0.6828, 0.357, 0.9613], ["O", 0.8114, 0.1646, 0.9622], ["Ti", 0.4919, 0.6736, 0.6407], ["O", 0.7379, 0.4524, 0.7131], ["O", 0.0042, 0.501, 0.6151], ["Zn", 0.0999, 0.3288, 0.6826], ["Zn", 0.8383, 0.7131, 0.745], ["O", 0.6241, 0.0282, 0.9151], ["Ti", 0.1546, 0.8391, 0.6849], ["O", 0.506, 0.0265, 0.7529], ["O", 0.3474, 0.6778, 0.6124], ["O", 0.4707, 0.1732, 0.9208], ["O", 0.3358, 0.8943, 0.868], ["O", 0.1699, 0.4663, 0.7127], ["Zn", 0.1836, 0.6878, 0.9461], ["Zn", 0.042, 0.9552, 0.8365], ["Zn", 0.5991, 0.8163, 0.8822], ["O", 0.5059, 0.3346, 0.6546], ["Zn", 0.8379, 0.6395, 0.692], ["O", 0.3393, 0.8607, 0.9231], ["Zn", 0.5396, 0.0471, 0.8762], ["O", 0.2964, 0.2943, 0.9119], ["O", 0.5119, 0.841, 0.6547], ["Zn", 0.0047, 0.1546, 0.633], ["O", 0.6404, 0.5909, 0.7516], ["O", 0.6529, 0.7354, 0.8542], ["O", 0.1649, 0.7032, 0.6592], ["O", 0.9107, 0.3098, 0.6686], ["O", 0.5036, 0.0203, 0.6151], ["O", 0.9329, 0.4851, 0.8605], ["Zn", 0.2854, 0.9231, 0.8306], ["Ti", 0.4657, 0.1371, 0.7737], ["Zn", 0.3289, 0.8342, 0.6323], ["O", 0.7308, 0.5382, 0.8486], ["O", 0.8302, 0.1612, 0.6145], ["O", 0.1581, 0.2948, 0.9616], ["O", 0.6619, 0.9893, 0.7064], ["O", 0.0071, 0.5063, 0.9641], ["O", 0.0074, 0.9984, 0.6127], ["O", 0.2999, 0.119, 0.7627], ["Ti", 0.8785, 0.5175, 0.9428], ["O", 0.0024, 0.8366, 0.868], ["Ti", 0.489, 0.1597, 0.641], ["O", 0.0291, 0.7209, 0.7076], ["Zn", 0.0165, 0.8376, 0.9447], ["Zn", 0.1658, 0.9898, 0.6309], ["Ti", 0.6512, 0.4994, 0.6397], ["Zn", 0.8409, 0.3309, 0.6314], ["Zn", 0.7397, 0.375, 0.8656], ["O", 0.8201, 0.6608, 0.6151], ["Zn", 0.6752, 0.9893, 0.6323], ["O", 0.5522, 0.2269, 0.8663], ["Zn", 0.5027, 0.9635, 0.6846], ["O", 0.1023, 0.7944, 0.8154], ["O", 0.1584, 0.3356, 0.6136], ["O", 0.9965, 0.9917, 0.9618], ["O", 0.4859, 0.7314, 0.9126], ["Ti", 0.5215, 0.8905, 0.9387], ["O", 0.8259, 0.2664, 0.7391], ["O", 0.2412, 0.0715, 0.848], ["O", 0.6291, 0.6391, 0.6571], ["O", 0.8072, 0.5203, 0.6596], ["Zn", 0.3758, 0.8286, 0.7407], ["O", 0.0461, 0.1926, 0.7663]]}, "structure_after_r2scan": {"lattice_angstrom": [[9.567, 5.524, 0.0], [-9.567, 5.524, 0.0], [0.0, 0.0, 48.691]], "sites_fractional": [["Ga", 0.0004, 0.4986, 0.5764], ["Ga", 0.1659, 0.8303, 0.5747], ["Ga", 0.0014, 0.9978, 0.5752], ["Ga", 0.1652, 0.3319, 0.5759], ["Ga", 0.3369, 0.668, 0.5745], ["Ga", 0.3335, 0.1657, 0.5765], ["Ga", 0.4985, 0.4988, 0.5765], ["Ga", 0.6657, 0.8294, 0.5755], ["Ga", 0.4999, 0.0027, 0.5765], ["Ga", 0.6667, 0.332, 0.5776], ["Ga", 0.8309, 0.6637, 0.5768], ["Ga", 0.8329, 0.1632, 0.5765], ["N", 0.1667, 0.6632, 0.5626], ["N", 0.3331, 0.9997, 0.5628], ["N", 0.1677, 0.1666, 0.563], ["N", 0.333, 0.4982, 0.5628], ["N", 0.5026, 0.8373, 0.5628], ["N", 0.5012, 0.3329, 0.5638], ["N", 0.6653, 0.6632, 0.5628], ["N", 0.8333, 0.9976, 0.5631], ["N", 0.668, 0.1673, 0.5635], ["N", 0.8333, 0.4981, 0.5638], ["N", 0.9975, 0.829, 0.5627], ["N", 0.9979, 0.331, 0.5632], ["Ga", 0.1663, 0.6659, 0.5227], ["Ga", 0.3337, 0.0004, 0.5229], ["Ga", 0.1672, 0.1669, 0.523], ["Ga", 0.3334, 0.4995, 0.5228], ["Ga", 0.5007, 0.8346, 0.5228], ["Ga", 0.5005, 0.3334, 0.5234], ["Ga", 0.6666, 0.666, 0.5229], ["Ga", 0.8333, 0.9999, 0.523], ["Ga", 0.6669, 0.1671, 0.5233], ["Ga", 0.8331, 0.4997, 0.5234], ["Ga", 0.9992, 0.8324, 0.5228], ["Ga", 0.9996, 0.3331, 0.5231], ["N", 0.0, 0.5, 0.5098], ["N", 0.1667, 0.8333, 0.5098], ["N", 0.0, 0.0, 0.5098], ["N", 0.1667, 0.3333, 0.5098], ["N", 0.3333, 0.6667, 0.5098], ["N", 0.3333, 0.1667, 0.5098], ["N", 0.5, 0.5, 0.5098], ["N", 0.6667, 0.8333, 0.5098], ["N", 0.5, 0.0, 0.5098], ["N", 0.6667, 0.3333, 0.5098], ["N", 0.8333, 0.6667, 0.5098], ["N", 0.8333, 0.1667, 0.5098], ["Ga", 0.0, 0.5, 0.4696], ["Ga", 0.1667, 0.8333, 0.4696], ["Ga", 0.0, 0.0, 0.4696], ["Ga", 0.1667, 0.3333, 0.4696], ["Ga", 0.3333, 0.6667, 0.4696], ["Ga", 0.3333, 0.1667, 0.4696], ["Ga", 0.5, 0.5, 0.4696], ["Ga", 0.6667, 0.8333, 0.4696], ["Ga", 0.5, 0.0, 0.4696], ["Ga", 0.6667, 0.3333, 0.4696], ["Ga", 0.8333, 0.6667, 0.4696], ["Ga", 0.8333, 0.1667, 0.4696], ["N", 0.1667, 0.6667, 0.4564], ["N", 0.3333, 1.0, 0.4564], ["N", 0.1667, 0.1667, 0.4564], ["N", 0.3333, 0.5, 0.4564], ["N", 0.5, 0.8333, 0.4564], ["N", 0.5, 0.3333, 0.4564], ["N", 0.6667, 0.6667, 0.4564], ["N", 0.8333, 1.0, 0.4564], ["N", 0.6667, 0.1667, 0.4564], ["N", 0.8333, 0.5, 0.4564], ["N", 0.0, 0.8333, 0.4564], ["N", 1.0, 0.3333, 0.4564], ["Ga", 0.1667, 0.6667, 0.4162], ["Ga", 0.3333, 1.0, 0.4162], ["Ga", 0.1667, 0.1667, 0.4162], ["Ga", 0.3333, 0.5, 0.4162], ["Ga", 0.5, 0.8333, 0.4162], ["Ga", 0.5, 0.3333, 0.4162], ["Ga", 0.6667, 0.6667, 0.4162], ["Ga", 0.8333, 1.0, 0.4162], ["Ga", 0.6667, 0.1667, 0.4162], ["Ga", 0.8333, 0.5, 0.4162], ["Ga", 0.0, 0.8333, 0.4162], ["Ga", 1.0, 0.3333, 0.4162], ["N", 0.0, 0.5, 0.4031], ["N", 0.1667, 0.8333, 0.4031], ["N", 0.0, 0.0, 0.4031], ["N", 0.1667, 0.3333, 0.4031], ["N", 0.3333, 0.6667, 0.4031], ["N", 0.3333, 0.1667, 0.4031], ["N", 0.5, 0.5, 0.4031], ["N", 0.6667, 0.8333, 0.4031], ["N", 0.5, 0.0, 0.4031], ["N", 0.6667, 0.3333, 0.4031], ["N", 0.8333, 0.6667, 0.4031], ["N", 0.8333, 0.1667, 0.4031], ["Ga", 0.0, 0.5, 0.3629], ["Ga", 0.1667, 0.8333, 0.3629], ["Ga", 0.0, 0.0, 0.3629], ["Ga", 0.1667, 0.3333, 0.3629], ["Ga", 0.3333, 0.6667, 0.3629], ["Ga", 0.3333, 0.1667, 0.3629], ["Ga", 0.5, 0.5, 0.3629], ["Ga", 0.6667, 0.8333, 0.3629], ["Ga", 0.5, 0.0, 0.3629], ["Ga", 0.6667, 0.3333, 0.3629], ["Ga", 0.8333, 0.6667, 0.3629], ["Ga", 0.8333, 0.1667, 0.3629], ["N", 0.1667, 0.6667, 0.3497], ["N", 0.3333, 1.0, 0.3497], ["N", 0.1667, 0.1667, 0.3497], ["N", 0.3333, 0.5, 0.3497], ["N", 0.5, 0.8333, 0.3497], ["N", 0.5, 0.3333, 0.3497], ["N", 0.6667, 0.6667, 0.3497], ["N", 0.8333, 1.0, 0.3497], ["N", 0.6667, 0.1667, 0.3497], ["N", 0.8333, 0.5, 0.3497], ["N", 0.0, 0.8333, 0.3497], ["N", 1.0, 0.3333, 0.3497], ["H", 0.3333, 1.0, 0.3288], ["H", 0.1667, 0.1667, 0.3288], ["H", 0.3333, 0.5, 0.3288], ["H", 0.5, 0.8333, 0.3288], ["H", 0.6667, 0.6667, 0.3288], ["H", 0.6667, 0.1667, 0.3288], ["H", 0.8333, 0.5, 0.3288], ["H", 0.0, 0.8333, 0.3288], ["H", 1.0, 0.3333, 0.3288], ["Ga", 0.0008, 0.4992, 0.002], ["Ga", 0.1686, 0.8363, 0.0022], ["Ga", 0.0008, 0.0012, 0.0002], ["Ga", 0.1654, 0.3297, 0.9987], ["Ga", 0.335, 0.6685, 0.0004], ["Ga", 0.3296, 0.1646, 0.002], ["Ga", 0.4998, 0.5003, 0.9993], ["Ga", 0.667, 0.8392, 0.9983], ["Ga", 0.4993, 0.0024, 0.0019], ["Ga", 0.6695, 0.3369, 0.9996], ["Ga", 0.8351, 0.6671, 0.9984], ["Ga", 0.8311, 0.1705, 0.9988], ["N", 0.1685, 0.6677, 0.0136], ["N", 0.334, 0.0016, 0.015], ["N", 0.1649, 0.166, 0.0141], ["N", 0.3323, 0.4992, 0.0123], ["N", 0.5013, 0.8352, 0.0134], ["N", 0.5006, 0.3345, 0.0127], ["N", 0.6683, 0.6705, 0.0111], ["N", 0.8333, 0.0029, 0.0123], ["N", 0.6662, 0.1702, 0.0134], ["N", 0.8341, 0.5026, 0.0135], ["N", 0.9983, 0.833, 0.0132], ["N", 0.0008, 0.3323, 0.013], ["Ga", 0.1673, 0.6668, 0.0536], ["Ga", 0.3337, 0.0004, 0.0542], ["Ga", 0.166, 0.1667, 0.0536], ["Ga", 0.3328, 0.4993, 0.0528], ["Ga", 0.5006, 0.8335, 0.0533], ["Ga", 0.5005, 0.3337, 0.053], ["Ga", 0.6673, 0.6677, 0.0523], ["Ga", 0.8332, 0.0005, 0.0526], ["Ga", 0.6672, 0.1677, 0.0533], ["Ga", 0.8331, 0.5006, 0.0533], ["Ga", 0.9991, 0.8331, 0.0532], ["Ga", 0.0002, 0.3324, 0.053], ["N", 0.0, 0.5, 0.0665], ["N", 0.1667, 0.8333, 0.0665], ["N", 0.0, 0.0, 0.0665], ["N", 0.1667, 0.3333, 0.0665], ["N", 0.3333, 0.6667, 0.0665], ["N", 0.3333, 0.1667, 0.0665], ["N", 0.5, 0.5, 0.0665], ["N", 0.6667, 0.8333, 0.0665], ["N", 0.5, 0.0, 0.0665], ["N", 0.6667, 0.3333, 0.0665], ["N", 0.8333, 0.6667, 0.0665], ["N", 0.8333, 0.1667, 0.0665], ["Ga", 0.0, 0.5, 0.1067], ["Ga", 0.1667, 0.8333, 0.1067], ["Ga", 0.0, 0.0, 0.1067], ["Ga", 0.1667, 0.3333, 0.1067], ["Ga", 0.3333, 0.6667, 0.1067], ["Ga", 0.3333, 0.1667, 0.1067], ["Ga", 0.5, 0.5, 0.1067], ["Ga", 0.6667, 0.8333, 0.1067], ["Ga", 0.5, 0.0, 0.1067], ["Ga", 0.6667, 0.3333, 0.1067], ["Ga", 0.8333, 0.6667, 0.1067], ["Ga", 0.8333, 0.1667, 0.1067], ["N", 0.1667, 0.6667, 0.1198], ["N", 0.3333, 1.0, 0.1198], ["N", 0.1667, 0.1667, 0.1198], ["N", 0.3333, 0.5, 0.1198], ["N", 0.5, 0.8333, 0.1198], ["N", 0.5, 0.3333, 0.1198], ["N", 0.6667, 0.6667, 0.1198], ["N", 0.8333, 1.0, 0.1198], ["N", 0.6667, 0.1667, 0.1198], ["N", 0.8333, 0.5, 0.1198], ["N", 0.0, 0.8333, 0.1198], ["N", 1.0, 0.3333, 0.1198], ["Ga", 0.1667, 0.6667, 0.16], ["Ga", 0.3333, 1.0, 0.16], ["Ga", 0.1667, 0.1667, 0.16], ["Ga", 0.3333, 0.5, 0.16], ["Ga", 0.5, 0.8333, 0.16], ["Ga", 0.5, 0.3333, 0.16], ["Ga", 0.6667, 0.6667, 0.16], ["Ga", 0.8333, 1.0, 0.16], ["Ga", 0.6667, 0.1667, 0.16], ["Ga", 0.8333, 0.5, 0.16], ["Ga", 0.0, 0.8333, 0.16], ["Ga", 1.0, 0.3333, 0.16], ["N", 0.0, 0.5, 0.1732], ["N", 0.1667, 0.8333, 0.1732], ["N", 0.0, 0.0, 0.1732], ["N", 0.1667, 0.3333, 0.1732], ["N", 0.3333, 0.6667, 0.1732], ["N", 0.3333, 0.1667, 0.1732], ["N", 0.5, 0.5, 0.1732], ["N", 0.6667, 0.8333, 0.1732], ["N", 0.5, 0.0, 0.1732], ["N", 0.6667, 0.3333, 0.1732], ["N", 0.8333, 0.6667, 0.1732], ["N", 0.8333, 0.1667, 0.1732], ["Ga", 0.0, 0.5, 0.2134], ["Ga", 0.1667, 0.8333, 0.2134], ["Ga", 0.0, 0.0, 0.2134], ["Ga", 0.1667, 0.3333, 0.2134], ["Ga", 0.3333, 0.6667, 0.2134], ["Ga", 0.3333, 0.1667, 0.2134], ["Ga", 0.5, 0.5, 0.2134], ["Ga", 0.6667, 0.8333, 0.2134], ["Ga", 0.5, 0.0, 0.2134], ["Ga", 0.6667, 0.3333, 0.2134], ["Ga", 0.8333, 0.6667, 0.2134], ["Ga", 0.8333, 0.1667, 0.2134], ["N", 0.1667, 0.6667, 0.2265], ["N", 0.3333, 1.0, 0.2265], ["N", 0.1667, 0.1667, 0.2265], ["N", 0.3333, 0.5, 0.2265], ["N", 0.5, 0.8333, 0.2265], ["N", 0.5, 0.3333, 0.2265], ["N", 0.6667, 0.6667, 0.2265], ["N", 0.8333, 1.0, 0.2265], ["N", 0.6667, 0.1667, 0.2265], ["N", 0.8333, 0.5, 0.2265], ["N", 0.0, 0.8333, 0.2265], ["N", 1.0, 0.3333, 0.2265], ["H", 0.3333, 1.0, 0.2475], ["H", 0.1667, 0.1667, 0.2475], ["H", 0.3333, 0.5, 0.2475], ["H", 0.5, 0.8333, 0.2475], ["H", 0.6667, 0.6667, 0.2475], ["H", 0.6667, 0.1667, 0.2475], ["H", 0.8333, 0.5, 0.2475], ["H", 0.0, 0.8333, 0.2475], ["H", 1.0, 0.3333, 0.2475], ["Zn", 0.7565, 0.3234, 0.6847], ["O", 0.7394, 0.8992, 0.7603], ["Zn", 0.2471, 0.2238, 0.7576], ["O", 0.328, 0.0066, 0.6571], ["O", 0.2034, 0.7748, 0.7596], ["Zn", 0.6972, 0.2119, 0.9361], ["O", 0.428, 0.0481, 0.8102], ["O", 0.3452, 0.681, 0.9621], ["Zn", 0.9552, 0.936, 0.6897], ["O", 0.9089, 0.9629, 0.818], ["Zn", 0.2287, 0.1752, 0.6951], ["Zn", 0.9248, 0.9765, 0.7787], ["O", 0.897, 0.5567, 0.7688], ["Zn", 0.9516, 0.6459, 0.851], ["Zn", 0.9806, 0.2166, 0.7401], ["Zn", 0.8242, 0.0957, 0.6851], ["Zn", 0.4342, 0.5924, 0.9427], ["O", 0.59, 0.6126, 0.8033], ["O", 0.8117, 0.7639, 0.7104], ["O", 0.0019, 0.1272, 0.9172], ["O", 0.335, 0.5488, 0.658], ["O", 0.178, 0.9927, 0.9206], ["Zn", 0.0154, 0.4846, 0.8946], ["Zn", 0.3075, 0.7296, 0.8915], ["O", 0.0006, 0.1357, 0.7059], ["Ti", 0.5252, 0.4448, 0.7838], ["O", 0.4939, 0.363, 0.8179], ["Zn", 0.5495, 0.3868, 0.7262], ["O", 0.6462, 0.9619, 0.8603], ["O", 0.028, 0.6442, 0.9197], ["Zn", 0.7496, 0.9146, 0.8373], ["O", 0.3563, 0.3156, 0.7205], ["Zn", 0.5937, 0.7169, 0.7714], ["O", 0.4832, 0.0011, 0.9639], ["O", 0.3272, 0.8258, 0.702], ["Zn", 0.491, 0.3226, 0.9481], ["Zn", 0.1875, 0.9296, 0.8837], ["O", 0.0224, 0.8357, 0.6594], ["O", 0.4556, 0.4394, 0.8701], ["O", 0.6678, 0.3303, 0.6163], ["Ti", 0.3373, 0.0144, 0.9404], ["O", 0.8118, 0.3843, 0.9131], ["O", 0.8595, 0.6645, 0.9599], ["O", 0.9895, 0.8377, 0.7667], ["O", 0.3344, 0.1641, 0.6146], ["O", 0.1812, 0.8485, 0.9647], ["O", 0.1572, 0.9807, 0.7049], ["O", 0.5759, 0.2989, 0.767], ["Zn", 0.1819, 0.5126, 0.6293], ["O", 0.1657, 0.8224, 0.6122], ["Zn", 0.9979, 0.6632, 0.6339], ["Zn", 0.324, 0.3272, 0.6339], ["Zn", 0.2536, 0.6256, 0.6873], ["O", 0.1761, 0.2281, 0.6615], ["O", 0.6605, 0.8162, 0.6134], ["Ti", 0.0497, 0.7148, 0.7806], ["O", 0.6579, 0.8661, 0.9602], ["O", 0.3616, 0.4151, 0.7705], ["Ti", 0.5873, 0.5418, 0.8423], ["O", 0.6056, 0.1464, 0.6674], ["Zn", 0.4407, 0.2698, 0.8903], ["Zn", 0.6633, 0.8018, 0.7195], ["Zn", 0.4254, 0.1892, 0.8356], ["O", 0.4704, 0.6945, 0.7389], ["O", 0.494, 0.4996, 0.6149], ["Zn", 0.344, 0.4902, 0.7326], ["Zn", 0.8362, 0.8295, 0.6331], ["Ti", 0.151, 0.1711, 0.9366], ["O", 0.3202, 0.151, 0.9641], ["Zn", 0.1578, 0.918, 0.7415], ["O", 0.8589, 0.9831, 0.6583], ["O", 0.4978, 0.4895, 0.9611], ["O", 0.2097, 0.5333, 0.8962], ["Zn", 0.7847, 0.3795, 0.7516], ["Zn", 0.6905, 0.0393, 0.7464], ["Zn", 0.3063, 0.4374, 0.8907], ["Zn", 0.8559, 0.0419, 0.9448], ["O", 0.684, 0.3604, 0.9614], ["O", 0.81, 0.1686, 0.9617], ["Ti", 0.4975, 0.6686, 0.6401], ["O", 0.7273, 0.4216, 0.7142], ["O", 0.003, 0.4963, 0.6154], ["Zn", 0.0942, 0.3214, 0.6845], ["Zn", 0.8299, 0.6843, 0.747], ["O", 0.6269, 0.027, 0.9154], ["Ti", 0.1533, 0.8203, 0.6847], ["O", 0.5021, 0.992, 0.7556], ["O", 0.3496, 0.6741, 0.6122], ["O", 0.4785, 0.1724, 0.9222], ["O", 0.3362, 0.8808, 0.8685], ["O", 0.1874, 0.4676, 0.7112], ["Zn", 0.1828, 0.685, 0.9465], ["Zn", 0.0412, 0.9571, 0.8403], ["Zn", 0.5951, 0.8004, 0.882], ["O", 0.504, 0.3279, 0.655], ["Zn", 0.8341, 0.6125, 0.6939], ["O", 0.3418, 0.8596, 0.9234], ["Zn", 0.5416, 0.0378, 0.8762], ["O", 0.3088, 0.2951, 0.9139], ["O", 0.5147, 0.8357, 0.6545], ["Zn", 0.0058, 0.1473, 0.634], ["O", 0.6331, 0.5606, 0.752], ["O", 0.6452, 0.7213, 0.8534], ["O", 0.1718, 0.6923, 0.6584], ["O", 0.9046, 0.2908, 0.6696], ["O", 0.5022, 0.0155, 0.615], ["O", 0.9381, 0.4705, 0.8597], ["Zn", 0.2712, 0.8985, 0.8316], ["Ti", 0.4581, 0.1052, 0.7747], ["Zn", 0.3319, 0.8299, 0.632], ["O", 0.7375, 0.5309, 0.8493], ["O", 0.8303, 0.1539, 0.6152], ["O", 0.1615, 0.2974, 0.9618], ["O", 0.665, 0.9707, 0.7072], ["O", 0.0036, 0.5039, 0.9641], ["O", 0.0071, 0.9926, 0.613], ["O", 0.2943, 0.0791, 0.7621], ["Ti", 0.8793, 0.5188, 0.942], ["O", 0.0067, 0.8191, 0.8676], ["Ti", 0.4821, 0.152, 0.6413], ["O", 0.0292, 0.6964, 0.7068], ["Zn", 0.0185, 0.8416, 0.9451], ["Zn", 0.1646, 0.9827, 0.6311], ["Ti", 0.6508, 0.4907, 0.6399], ["Zn", 0.8429, 0.3255, 0.6317], ["Zn", 0.7455, 0.3715, 0.8684], ["O", 0.8201, 0.6534, 0.6152], ["Zn", 0.6668, 0.9848, 0.6309], ["O", 0.5561, 0.2178, 0.8672], ["Zn", 0.508, 0.9531, 0.6854], ["O", 0.0952, 0.7469, 0.8168], ["O", 0.1586, 0.3329, 0.614], ["O", 0.9986, 0.9948, 0.962], ["O", 0.487, 0.729, 0.9134], ["Ti", 0.526, 0.8899, 0.939], ["O", 0.8217, 0.2346, 0.7436], ["O", 0.2401, 0.0568, 0.8492], ["O", 0.6338, 0.6353, 0.6567], ["O", 0.8012, 0.5038, 0.6603], ["Zn", 0.3703, 0.8016, 0.7407], ["O", 0.061, 0.1574, 0.7663]]}, "definitions": "The barrier for holes is the channel's valence edge less the insulator's, and that for electrons is the insulator's conduction edge less the channel's. By our own rule, the glass's valence edge passes over one filled level for every 20 anions, which in oxides usually puts it 0.2 to 0.7 eV under the highest, and with nitrogen can put it further. Its conduction edge passes over up to as many empty levels that are spread over fewer than ten atoms.", "run_times": ["r²SCAN and HSE06 on the channel's crystal (4 atoms): 11 s on 16 vCPUs (Intel Xeon).", "melt, quench and vibrations of the glass with PET-MAD, 6 runs (132 atoms): 2,173 to 2,420 s each on 4 vCPUs (AMD EPYC).", "r²SCAN relaxation of the glass in the DFT code, 6 runs (132 atoms): 250 to 1,624 s each on 16 vCPUs (AMD EPYC, Intel Xeon).", "levels of the glass in the DFT code, once with HSE06 and twice with dielectric-dependent PBE0, 6 runs (132 atoms): 538 to 2,288 s each on 16 vCPUs (AMD EPYC, Intel Xeon).", "melt and quench of the insulator on the channel with PET-MAD, 10 runs (309 atoms): 741 to 1,540 s each on 16 vCPUs (AMD EPYC, Intel Xeon).", "r²SCAN relaxation of the stack in the DFT code, 10 runs (399 atoms): 475 to 1,483 s each on 16 vCPUs (AMD EPYC, Intel Xeon)."]}